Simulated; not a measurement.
{"formula": "Rb3Mn2H9", "space_group": "R-3c", "property": "effective masses", "method": {"name": "r²SCAN without spin–orbit coupling or phonons, as the bare bands' conductivity masses, averaged over each edge's carriers at 300 K", "program": "The DFT code and BoltzTraP2 26.3.1"}, "notes": ["A carrier's mass is the harmonic mean over directions.", "The distance to the next band is the least at one k-point, among the states within 0.1 eV of the edge.", "The masses are averaged over magnetic domains.", "The moments are held in their order, which a real crystal may have lost at 300 K. Another order, even of nearly the same energy, can halve or double a heavy mass.", "The remaining notes are on the crystal's structure and ground state.", "r²SCAN can choose the wrong magnetic order, or give one to a crystal that really has none."], "caution": "Some of these results are doubtful; see the notes after them.", "structure": {"cell": {"a": 10.37, "c": 14.552}, "sites": [["Rb", "18e", 0.346, 0, 0.25], ["Mn", "12c", 0, 0, 0.1579], ["H", "18e", 0.8865, 0, 0.25], ["H", "36f", 0.0046, 0.1519, 0.3922]], "relaxed_in": "r²SCAN", "starting_structure": "a calculated one from the Alexandria database"}, "values": {"electron_mass_mₑ": 13, "electron_masses_by_direction_mₑ": {"in the ab plane": 15, "along c": 11}, "electron_density_of_states_mass_mₑ": 7.9, "effective_density_of_conduction_states_at_300_K_per_cm3": 5.6e+20, "distance_to_the_next_conduction_band_of_its_spin_eV": 0.0, "hole_mass_mₑ": 11, "hole_masses_by_direction_mₑ": {"in the ab plane": 12, "along c": 9.4}, "hole_density_of_states_mass_mₑ": 13, "effective_density_of_valence_states_at_300_K_per_cm3": 1.2e+21, "distance_to_the_next_valence_band_of_its_spin_eV": 0.0}, "ground_state": {"method": "r²SCAN", "program": "dft", "energy_above_hull_meV_per_atom": 7, "magnetic_order": "antiferromagnetic"}, "notes_on_the_results": {"notes": ["HSE06 puts a band edge in another valley, so the masses may differ from these.", "The magnetic cell is twice as large as the crystal's primitive cell. That folds the bands, so the next band can be the same one, brought from another wavevector.", "The remaining notes are on the crystal's structure and ground state.", "Without a U, the gap in r²SCAN of a compound with moments on an open d shell can be several times too narrow."], "on_the_method": {"known_error": "We have no test on magnets or on bands as narrow as its electrons' and holes', whose masses depend strongly on the functional, and whose real carriers often hop as small polarons."}}, "run_times": {"this_property": ["r²SCAN single point with band energies, 6 runs (56 atoms, 54 k-points, spin-polarised): from 34 s (bands at 24 k-points) to 5.9 min (bands at 320 k-points) on 16 vCPUs, summing to 17 min.", "BoltzTraP2, band interpolation and Boltzmann transport (56 atoms, 24 bands, 362 irreducible k-points): 5 s on 4 vCPUs (Intel Xeon).", "Together these used 4.5 vCPU-hours."]}}